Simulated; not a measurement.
{"formula": "GaN", "crystal": "GaN", "space_group": "P6_3mc", "property": "how much a point defect lowers the lattice thermal conductivity", "of": {"defect": "Br on N's site", "site": "2b (0.3333, 0.6667, 0.3768)", "charge": 2, "unpaired_electrons": 0, "guest's_distance_from_that_site_in_r²SCAN_Å": 0.07, "masses_amu": {"Br": 79.9, "N": 14.0}, "1e20_per_cm3_as_percent_of_the_atoms": 0.11}, "series": ["Defects on N's site in GaN, at a charge of +2, as scatterers of heat", "Br on N's site in GaN, at each charge, as a scatterer of heat", "Br on N's site in different crystals, at a charge of +2, as a scatterer of heat"], "method": {"programs": "VASP 6.6.1 for the forces, phono3py 4.13 for three-phonon scattering and the Boltzmann equation, FourPhonon 1.3 for four-phonon scattering, and our own scripts for the sum over the three lowest branches, isotope scattering (by Tamura's formula), relaxations, force constants and T-matrix", "steps": ["The defect's spin and starting structure were taken from a separate search of ours in VASP, among several structures. By that search's energies in r²SCAN, set against HSE06's band edges, this is its stable charge for Fermi levels from 0 to 3.1 eV above the valence-band top, in a gap of 3.21 eV.", "It was relaxed in r²SCAN in supercells of 72 and 192 sites, and from r²SCAN's structure in HSE06 and in PBEsol in 72, each at that method's own lattice constants, in a uniform background charge. Since one k-point can distort a defect in the small supercell, r²SCAN relaxed it there with 3 symmetric ones, and the force that one alone then leaves was taken out of the other two methods' relaxations. Its distances and stretching constants are given for the large supercell in r²SCAN, and for the small one in the other two.", "In each of those, force constants were calculated for the guest and its first neighbours, and for any far-moved or spin-bearing atoms and their neighbours, by moves of ±0.02 Å, with symmetry used for equivalent atoms. In r²SCAN's small supercell that was done for the nearest 18 atoms, out to about the second neighbours, and every method takes the outer ones' part from there. HSE06 and PBEsol take the change from the small supercell to the large one from r²SCAN. Further out, to about 9 Å, the change in the force constants comes from the defect's strain and the pure crystal's third-order constants.", "Each phonon's rate of scattering is the T-matrix's, which holds to all orders for one defect in an endless crystal (after Mingo and others, 2010). It's averaged over the defect's orientations, multiplied by the concentration, and added to the phonon's other rates. A rate that is given for a frequency is a weighted mean over the phonons within about 12% of it, each scaled to it as the fourth power (or within about 20% and as the square, for the pure crystal's). So near a sharp resonance it can be far from the rate at that very frequency. Mass and bonds interfere, so their separate parts don't add up to the whole. A resonance here is a frequency at which one scattering channel's phase shift rises through an odd multiple of π/2, where that channel scatters as strongly as it can. It may be sharp or very broad, and is counted only if the shift goes on by at least 0.1π before it falls back. The shifts are found with the crystal's spectrum smoothed over about 0.2% of its highest frequency, so a resonance that needs a sharper feature of that spectrum, such as a flat band's edge, isn't counted. In 200 tests on coarser grids of frequencies and wavevectors, 96% gave the same result within 3%. In the others the lowest resonance moved by up to 60%, or was found on only one grid.", "The pure crystal was relaxed in each method, at 0 K and with no thermal expansion. HSE06's was relaxed in r²SCAN with the hybrid's change in the forces and stress added, as found in a supercell of 72 atoms.", "Its harmonic force constants come from moving each atom by ±0.02 Å, in r²SCAN in a supercell of 192 atoms. HSE06's and PBEsol's are those, plus the method's own difference from r²SCAN in 72 atoms. Each supercell has one k-point, away from Γ, and a cutoff of 420 eV. The dipoles' long-range part has VASP's Born charges in PBEsol, and the electronic permittivity in r²SCAN from our DFT code. It's multiplied by 1.05 in HSE06 and 0.91 in PBEsol, as fitted to their distant force constants.", "Its third- and fourth-order constants were fitted to the forces in small, randomly shaken supercells, in r²SCAN and in PBEsol. HSE06 has no fit of its own. It takes r²SCAN's, with the third order multiplied by 0.99, the ratio of the two methods' cubic forces in one shaken supercell.", "The conductivity is the lattice's alone, with three-phonon, four-phonon and natural isotope scattering, and is a mean over directions unless one is named. Relaxation times were summed over a mesh of 10,935 wavevectors, except in the three lowest branches, which our own script summed over 6,000 distinct ones that crowd towards Γ. There the three- and four-phonon rates are interpolated, with the three-phonon ones near Γ calculated on meshes two and four times as fine. For longer waves than were calculated, both are taken to fall as the square of the frequency. What the full solution of the Boltzmann equation adds to the relaxation times' result was taken from a mesh of 2,025 wavevectors, and the tunnelling between branches was added."], "known_error": "This method missed our pass mark against measurements at 300 K. For 11 impurities that give few free carriers, r²SCAN's added thermal resistivity is typically off by a factor of 1.6, either way, where the mark was 1.5. The worst three are off by 2.5 to 3, and the conductivity itself typically by 22%. Of 21 pairs of their samples that differ clearly, 15 are in the right order. A twelfth impurity gave no result. It's much worse for dopants that give free carriers. For five in Si, 3C-SiC and GaN, the measured added resistivity is typically four times r²SCAN's, and can be far more, probably because the carriers' own scattering is left out. So these values aren't those of a crystal with that many free carriers. The change in the force constants is cut off beyond the nearest atoms, in every method alike. Against r²SCAN's own forces for a frozen sound wave, on ten dopants, that put the bonds' part of the scattering off by about 10% in the middle of the acoustic band, and by a typical factor of 1.5 (2.7 at worst) at the lowest frequencies tested, either way. Against published calculations of 12 defects, r²SCAN's added resistivity is within 40% for nine. For three shallow dopants it's about two to four times smaller than theirs, which we haven't explained."}, "results": {"r²SCAN": {"mean_conductivity_at_300_K_without_free_carriers_W_per_m_K": {"pure": 236, "1e17 per cm³": 236, "1e18 per cm³": 229, "1e19 per cm³": 186, "1e20 per cm³": 94.9, "1e21 per cm³": 36.1}, "defects_per_cm3_that_lower_it_by": {"a tenth": 3.7e+18, "half": 5.5e+19}, "with_1e20_defects_per_cm3": {"fall_at_300_K_percent": 60, "added_thermal_resistivity_at_300_K_m_K_per_kW": 6.3, "conductivity_at_300_K_with_part_of_the_scattering_W_per_m_K": {"the change of mass alone": 160, "the change of the bonds alone": 121}, "other_conductivities_W_per_m_K": {"across c, at 300 K": {"pure": 234, "with_defects": 94.0}, "along c, at 300 K": {"pure": 241, "with_defects": 96.7}, "at 200 K": {"pure": 388, "with_defects": 136}, "at 400 K": {"pure": 169, "with_defects": 75.2}, "at 600 K": {"pure": 106, "with_defects": 55.2}, "with boundaries that limit free paths to 20 nm, at 300 K": {"pure": 21.3, "with_defects": 14.6}, "with boundaries that limit free paths to 100 nm, at 300 K": {"pure": 61.5, "with_defects": 28.7}, "with boundaries that limit free paths to 1000 nm, at 300 K": {"pure": 147, "with_defects": 50.9}}, "below_which_half_of_the_heat_is_carried_by_relaxation_times_at_300_K": {"frequency_THz": {"pure": 3.5}, "free_path_nm": {"pure": 350}}, "mean_scattering_rates_of_phonons_at_300_K_per_ns": {"1 THz": {"by_the_defects": 0.1, "by_their_mass_alone": 0.042, "by_their_bonds_alone": 0.053, "in_the_pure_crystal": 1.3}, "1.5 THz": {"by_the_defects": 0.7, "by_their_mass_alone": 0.23, "by_their_bonds_alone": 0.31, "in_the_pure_crystal": 2.2}, "2 THz": {"by_the_defects": 3.7, "by_their_mass_alone": 0.79, "by_their_bonds_alone": 1.2, "in_the_pure_crystal": 3.9}, "3 THz": {"by_the_defects": 140, "by_their_bonds_alone": 51, "in_the_pure_crystal": 12}, "4 THz": {"by_the_defects": 77, "by_their_mass_alone": 30, "by_their_bonds_alone": 92, "in_the_pure_crystal": 30}, "6 THz": {"by_the_defects": 90, "by_their_mass_alone": 13, "by_their_bonds_alone": 79, "in_the_pure_crystal": 27}}}, "lowest_resonance": {"frequency_THz": 2.8}, "the_guest's_neighbours": [{"to": "3 Ga", "distance_Å": 2.42, "stretching_constant_eV_per_Å2": 5.1}, {"to": "1 Ga", "distance_Å": 2.48, "stretching_constant_eV_per_Å2": 3.9}], "N's_neighbours_in_the_pure_crystal": [{"to": "4 Ga", "distance_Å": 1.95, "stretching_constant_eV_per_Å2": 8.2}], "principal_stiffnesses_against_moving_that_atom_alone_eV_per_Å2": {"Br": [11.5, 11.5, 11.5], "N in the pure crystal": [19.4, 19.4, 19.5]}}, "HSE06": {"mean_conductivity_at_300_K_without_free_carriers_W_per_m_K": {"pure": 234, "1e17 per cm³": 234, "1e18 per cm³": 227, "1e19 per cm³": 187, "1e20 per cm³": 97.1, "1e21 per cm³": 37.6}, "defects_per_cm3_that_lower_it_by": {"a tenth": 3.8e+18, "half": 5.9e+19}, "with_1e20_defects_per_cm3": {"fall_at_300_K_percent": 59, "added_thermal_resistivity_at_300_K_m_K_per_kW": 6.0, "conductivity_at_300_K_with_part_of_the_scattering_W_per_m_K": {"the change of mass alone": 161, "the change of the bonds alone": 123}, "other_conductivities_W_per_m_K": {"across c, at 300 K": {"pure": 235, "with_defects": 96.8}, "along c, at 300 K": {"pure": 234, "with_defects": 97.8}, "at 200 K": {"pure": 390, "with_defects": 141}, "at 400 K": {"pure": 167, "with_defects": 76.6}, "at 600 K": {"pure": 104, "with_defects": 55.6}, "with boundaries that limit free paths to 20 nm, at 300 K": {"pure": 21.5, "with_defects": 14.7}, "with boundaries that limit free paths to 100 nm, at 300 K": {"pure": 60.9, "with_defects": 28.7}, "with boundaries that limit free paths to 1000 nm, at 300 K": {"pure": 144, "with_defects": 50.7}}, "below_which_half_of_the_heat_is_carried_by_relaxation_times_at_300_K": {"frequency_THz": {"pure": 3.4}, "free_path_nm": {"pure": 370}}, "mean_scattering_rates_of_phonons_at_300_K_per_ns": {"1 THz": {"by_the_defects": 0.1, "by_their_mass_alone": 0.04, "by_their_bonds_alone": 0.054, "in_the_pure_crystal": 1.2}, "1.5 THz": {"by_the_defects": 0.68, "by_their_mass_alone": 0.21, "by_their_bonds_alone": 0.31, "in_the_pure_crystal": 2.1}, "2 THz": {"by_the_defects": 3.5, "by_their_mass_alone": 0.74, "by_their_bonds_alone": 1.2, "in_the_pure_crystal": 3.9}, "3 THz": {"by_the_defects": 140, "by_their_mass_alone": 5.3, "by_their_bonds_alone": 49, "in_the_pure_crystal": 12}, "4 THz": {"by_the_defects": 79, "by_their_mass_alone": 27, "by_their_bonds_alone": 94, "in_the_pure_crystal": 30}, "6 THz": {"by_the_defects": 93, "by_their_mass_alone": 14, "by_their_bonds_alone": 83, "in_the_pure_crystal": 29}}}, "lowest_resonance": {"frequency_THz": 2.9}, "the_guest's_neighbours": [{"to": "3 Ga"}, {"to": "1 Ga"}], "N's_neighbours_in_the_pure_crystal": [{"to": "3 Ga", "distance_Å": 1.94, "stretching_constant_eV_per_Å2": 8.1}, {"to": "1 Ga", "distance_Å": 1.95, "stretching_constant_eV_per_Å2": 7.6}], "principal_stiffnesses_against_moving_that_atom_alone_eV_per_Å2": {"Br": [11.6, 11.6, 11.6], "N in the pure crystal": [19.4, 19.7, 19.7]}}, "PBEsol": {"mean_conductivity_at_300_K_without_free_carriers_W_per_m_K": {"pure": 221, "1e17 per cm³": 220, "1e18 per cm³": 214, "1e19 per cm³": 175, "1e20 per cm³": 90.2, "1e21 per cm³": 34.4}, "defects_per_cm3_that_lower_it_by": {"a tenth": 3.8e+18, "half": 5.8e+19}, "with_1e20_defects_per_cm3": {"fall_at_300_K_percent": 59, "added_thermal_resistivity_at_300_K_m_K_per_kW": 6.6, "conductivity_at_300_K_with_part_of_the_scattering_W_per_m_K": {"the change of mass alone": 152, "the change of the bonds alone": 115}, "other_conductivities_W_per_m_K": {"across c, at 300 K": {"pure": 220, "with_defects": 89.3}, "along c, at 300 K": {"pure": 223, "with_defects": 92.1}, "at 200 K": {"pure": 367, "with_defects": 130}, "at 400 K": {"pure": 157, "with_defects": 71.5}, "at 600 K": {"pure": 97.0, "with_defects": 52.1}, "with boundaries that limit free paths to 20 nm, at 300 K": {"pure": 20.6, "with_defects": 14.2}, "with boundaries that limit free paths to 100 nm, at 300 K": {"pure": 58.6, "with_defects": 27.9}, "with boundaries that limit free paths to 1000 nm, at 300 K": {"pure": 138, "with_defects": 48.9}}, "below_which_half_of_the_heat_is_carried_by_relaxation_times_at_300_K": {"frequency_THz": {"pure": 3.4}, "free_path_nm": {"pure": 350}}, "mean_scattering_rates_of_phonons_at_300_K_per_ns": {"1 THz": {"by_the_defects": 0.12, "by_their_mass_alone": 0.045, "by_their_bonds_alone": 0.063, "in_the_pure_crystal": 1.3}, "1.5 THz": {"by_the_defects": 0.85, "by_their_mass_alone": 0.24, "by_their_bonds_alone": 0.37}, "2 THz": {"by_the_defects": 5.1, "by_their_mass_alone": 0.87, "by_their_bonds_alone": 1.5, "in_the_pure_crystal": 4.1}, "3 THz": {"by_the_defects": 160, "by_their_mass_alone": 6.7, "by_their_bonds_alone": 70, "in_the_pure_crystal": 13}, "4 THz": {"by_the_defects": 73, "by_their_mass_alone": 32, "by_their_bonds_alone": 88, "in_the_pure_crystal": 33}, "6 THz": {"by_the_defects": 87, "by_their_mass_alone": 12, "by_their_bonds_alone": 75, "in_the_pure_crystal": 29}}}, "lowest_resonance": {"frequency_THz": 2.7}, "the_guest's_neighbours": [{"to": "3 Ga"}, {"to": "1 Ga"}], "N's_neighbours_in_the_pure_crystal": [{"to": "4 Ga", "distance_Å": 1.95, "stretching_constant_eV_per_Å2": 7.9}], "principal_stiffnesses_against_moving_that_atom_alone_eV_per_Å2": {"Br": [10.9, 10.9, 11.0], "N in the pure crystal": [18.3, 18.5, 18.5]}}}, "structure": {"host": {"cell_in_Å": {"r²SCAN": {"a": 3.189, "c": 5.193}, "HSE06": {"a": 3.184, "c": 5.18}, "PBEsol": {"a": 3.181, "c": 5.182}}, "sites_in_r²SCAN": [["Ga", "2b", 0.3333, 0.6667, 0.0], ["N", "2b", 0.3333, 0.6667, 0.3768]], "starting_structure": "a calculated one from the Materials Project"}, "the_guest's_place_in_r²SCAN_as_fractions_of_the_cell": [0.334, 0.667, 0.362], "nearby_atoms_in_r²SCAN_in_Å_from_the_guest_with_x_along_a_and_y_in_the_plane_of_a_and_b": [["Br", 0.0, 0.0, 0.0], ["Ga", 1.96, -1.13, 0.87], ["Ga", 0.0, 2.26, 0.87], ["Ga", -1.96, -1.13, 0.87], ["Ga", 0.0, 0.0, -2.48], ["N", 1.64, -0.95, -2.59], ["N", 0.0, 1.89, -2.59], ["N", -1.64, -0.95, -2.59], ["N", -1.62, 2.8, 0.07], ["N", 1.62, -2.81, 0.07], ["N", 3.24, 0.0, 0.07], ["N", 1.62, 2.8, 0.07], ["N", -3.24, 0.0, 0.07], ["N", -1.62, -2.81, 0.07], ["N", 1.62, -0.94, 2.72], ["Ga", 0.0, 0.0, 3.31], ["N", 0.0, 1.87, 2.72], ["N", -1.62, -0.94, 2.72]]}, "notes": {"on all the methods": ["These values are for this defect alone, spread at random, with no clusters or precipitates. The higher concentrations may be far more than the crystal can dissolve.", "A charged defect comes with free carriers or with other defects that balance its charge, and their own scattering is left out, as is any heat that carriers conduct. For a shallow dopant, the free carriers can scatter more than the dopant does.", "The charge's pull on the ions is included only within the supercell. In 16 tests in r²SCAN, carrying it on to 11 Å by Coulomb's law typically raised the added resistivity by about 10% (from −4 to +21%), so it's probably a little low here, unless other charges screen that pull. The rates at the lowest frequencies typically rose by half, and at most nearly threefold, while some others fell. In 56 more tests it moved the lowest resonance by over 10% in about a tenth, and at most by a factor of two.", "Spin–orbit coupling is left out.", "In r²SCAN, the added resistivity at 1e20 per cm³ changes by 1.9% without the finest mesh of wavevectors, by relaxation times, and by 0.54% if the second neighbours' own force constants come from the strain alone.", "The pure crystal's own force constants and scattering rates were calculated once beforehand, in 599 core-hours, which the runs below leave out.", "VASP prints its BRMIX warning once in a charged cell's first, rough run, since that starts from neutral atoms' density. That one is harmless."]}, "run_times": ["r²SCAN relaxation in VASP, 3 runs (72 to 192 atoms): 854 to 1,996 s each on 32 vCPUs (AMD EPYC, Intel Xeon).", "r²SCAN relaxation in VASP (72 atoms): 149 s on 16 vCPUs (AMD EPYC).", "r²SCAN force constants in VASP, 2 runs (72 atoms): 1,723 to 1,917 s each on 16 vCPUs (AMD EPYC).", "the change in the force constants, and the supercell's stability, 4 runs: 1 to 3 s each on 4 vCPUs (AMD EPYC, Intel Xeon).", "r²SCAN force constants in VASP, 6 runs (192 atoms): 2,633 to 3,805 s each on 32 vCPUs (AMD EPYC, Intel Xeon).", "the T-matrix, and the Boltzmann equation in phono3py, 3 runs: 228 to 280 s each on 16 vCPUs (AMD EPYC).", "the scattering's phase shifts, for any resonances, 3 runs: 68 to 99 s each on 16 vCPUs (AMD EPYC).", "HSE06 relaxation in VASP (72 atoms): 545 s on 32 vCPUs (AMD EPYC).", "HSE06 force constants in VASP, 6 runs (72 atoms): 1,491 to 2,105 s each on 32 vCPUs (AMD EPYC, Intel Xeon).", "PBEsol relaxation in VASP (72 atoms): 163 s on 16 vCPUs (Intel Xeon).", "PBEsol force constants in VASP (72 atoms): 1,657 s on 16 vCPUs (AMD EPYC)."]}